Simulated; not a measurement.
{"formula": "MgNpBr6", "space_group": "C2/m", "property": "relaxed structure and formation energy", "method": {"name": "r²SCAN+rVV10", "program": "dft", "known_error": "On compounds of Pa to Cm in our tests, with or without rVV10, it missed over 50 measured formation enthalpies by 0.07 to 0.08 eV per atom and 147 volumes by 2.2% on average."}, "notes": ["A learned potential took the relaxation's first steps, and DFT finished it. No distortion of lower symmetry was looked for, except any that an order of spins or orbitals brings, so the crystal may be unstable against one.", "The values with spin–orbit coupling rest on a further run, with no atom moved and the spins started along c. All the others leave it out. With Pa to Cm we haven't tested the coupling's effect on the formation energy against measurement, and it can differ much between functionals and between programs.", "The hull is built from a list of measured and predicted phases of these elements, in the same method. Most of those were relaxed by a learned potential and then loosely by DFT, which in a few left the potential's cell as it was.", "In our tests the cohesive energies of Th to Cm missed by up to 1 eV per atom.", "A label such as Br1 counts that element's sites, in the structure's order.", "The formation energy is relative to hcp Mg, α-Np and solid Br₂.", "Our list of phases has no other structure of this formula, so none was compared.", "A partly filled 5f shell has several states in r²SCAN, and a calculation can end in one that is up to 0.1 eV per atom above the lowest, with another gap and another ranking of the magnetic orders.", "The moments on neptunium are the spins alone, without the orbital moment, which opposes the spin and is usually as large or larger. The real moments on neptunium, and their order, may be quite different, or they may vanish.", "Neptunium has no stable isotope, so this crystal is radioactive.", "Its gap is called direct or indirect in the zone of the magnetic cell, which is twice as large as the crystal's primitive cell and folds its bands. r²SCAN puts the filled 5f levels of neptunium too high and the empty ones too low, so the real gap may be much wider than r²SCAN's, as it was by 1.5 to 2 eV in our tests of three dioxides.", "r²SCAN+rVV10 can choose the wrong magnetic order, or give one to a crystal that really has none."], "values": {"formation_energy_eV_per_atom": -1.621, "energy_above_hull_meV_per_atom": 20, "cohesive_energy_eV_per_atom": 3.57, "band_gap_eV": 1.52, "gap_is_direct": true, "least_direct_gap_eV": 1.52, "density_g_per_cm3": 4.92, "volume_Å3_per_atom": 31.23, "magnetic_order": "antiferromagnetic", "kind_of_order_is_decided_in_this_method": true, "net_moment_μB_per_formula_unit": 0.0, "formation_energy_with_spin_orbit_eV_per_atom": -1.615, "band_gap_with_spin_orbit_eV": 1.48, "dimensions_of_bonding": 2, "is_polar": false, "nearest_neighbours_Å": {"Mg–Br": 2.66, "Np–Br": 2.73}, "neighbours": {"Mg": "6 Br (4 at 2.66 and 2 at 2.72 Å) [MgBr₆ octahedron]", "Np": "6 Br (2 at 2.73 and 4 at 2.78 Å) [NpBr₆ octahedron, angles 85 to 95°]", "Br1": "1 Mg at 2.72 Å and 1 Np at 2.73 Å", "Br2": "1 Mg at 2.66 Å and 1 Np at 2.78 Å"}, "shortest_distances_of_other_pairs_Å": {"Mg–Np": 3.93}, "lowest_mixture_of_other_formulas": [{"formula": "NpBr4", "space_group": "I4_1/a", "share_of_atoms": 0.625, "formation_energy_eV_per_atom": -1.599, "structure_is_by_analogy": true}, {"formula": "MgBr2", "space_group": "P-3m1", "share_of_atoms": 0.375, "formation_energy_eV_per_atom": -1.71, "structure_is_from": "the Materials Project"}], "energy_above_that_mixture_meV_per_atom": 20}, "structure": {"cell": {"a": 6.722, "b": 11.662, "c": 6.722, "beta": 108.54}, "sites": [["Mg", "2a", 0, 0, 0], ["Np", "2d", 0, 0.5, 0.5], ["Br", "4i", 0.2507, 0, 0.7518], ["Br", "8j", 0.2381, 0.161, 0.2403]], "relaxed_in": "r²SCAN+rVV10", "before_relaxation": {"source": "a calculated one from the Alexandria database", "space_group": "C2/m", "cell": {"a": 6.818, "b": 13.377, "c": 6.814, "beta": 108.65}, "sites": [["Mg", "2a", 0, 0, 0], ["Np", "2d", 0, 0.5, 0.5], ["Br", "4i", 0.2526, 0, 0.7476], ["Br", "8j", 0.2388, 0.1407, 0.2392]]}}, "notes_on_the_results": {"notes": ["Through its 6 Br, Mg shares edges with 2 Np, and corners with 2 Np. Through its 6 Br, Np shares edges with 2 Mg, and corners with 2 Mg.", "The strongest bonds, judged by their lengths, form layers, and the shortest contact between those is Br–Br at 3.89 Å."]}, "run_times": {"relaxation_and_ground_state": ["The learned potential PET-OMat, first guess at the structure, which DFT may not use (8 atoms): 11 s on 4 vCPUs (AMD EPYC).", "r²SCAN+rVV10 single point, 8 runs: from 60 s (8 atoms, 36 k-points, light settings) to 5.0 min (8 atoms, 36 k-points, spin-polarised) on 4 vCPUs (Intel Xeon), summing to 17 min.", "r²SCAN+rVV10 single point, 10 runs (light settings): from 16 s (8 atoms, 144 k-points, spin-polarised) to 3.4 min (16 atoms, 72 k-points, spin-polarised) on 16 vCPUs (Intel Xeon), summing to 14 min.", "r²SCAN+rVV10 relaxation, 5 runs (spin-polarised): from 73 s (8 atoms, 36 k-points, 2 steps) to 6.2 min (16 atoms, 90 k-points, 2 steps) on 16 vCPUs (Intel Xeon), summing to 17 min.", "r²SCAN+rVV10 single point with band energies, 3 runs (16 atoms, spin-polarised): from 2.9 min (12 k-points, bands at 13 k-points) to 6.3 min (90 k-points, bands at 111 k-points) on 16 vCPUs (Intel Xeon), summing to 14 min.", "r²SCAN+rVV10+SOC single point with band energies (16 atoms, 12 k-points, bands at 13 k-points): 3.4 min on 16 vCPUs (Intel Xeon).", "Together these used 14 vCPU-hours."]}}